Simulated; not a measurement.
{"formula": "Rb7Cu3O8", "space_group": "P1", "property": "relaxed structure and formation energy", "method": {"name": "r²SCAN", "program": "dft", "known_error": "On oxides and halides in our tests, it missed measured formation enthalpies by 0.07 eV per atom and volumes by 1% on average. Its competing phases and elements may have used any of our builds. Put on one zero, their energies agreed within 0.13 meV per atom in nine of ten, but about one magnetic run in fifty ended in another state."}, "notes": ["A learned potential took the relaxation's first steps, and DFT finished it. No distortion of lower symmetry was looked for, except any that an order of spins or orbitals brings, so the crystal may be unstable against one.", "The hull is built from a list of measured and predicted phases of these elements, in the same method. Most of those were relaxed by a learned potential and then loosely by DFT, which in a few left the potential's cell as it was.", "In our tests the cohesive energies of 22 transition metals missed by 0.4 eV per atom on average, and a compound carries its elements' errors in proportion.", "A label such as Rb1 counts that element's sites, in the structure's order.", "The formation energy is relative to bcc Rb, fcc Cu and O₂ molecules.", "Our list of phases has no other structure of this formula, so none was compared.", "In our tests on oxides and fluorides of Cu or Ag that is beyond divalent, the gap in r²SCAN was typically 45 to 65% narrower than HSE06's, which may itself be too wide."], "structure": {"cell": {"a": 6.325, "b": 6.951, "c": 8.694, "alpha": 71.08, "beta": 76.36, "gamma": 83.79}, "sites": [["Rb", "1a", 0, 0, 0], ["Rb", "1a", 0.0068, 0.0351, 0.5705], ["Rb", "1a", 0.3293, 0.5094, 0.0625], ["Rb", "1a", 0.522, 0.8214, 0.2247], ["Rb", "1a", 0.5314, 0.7552, 0.6375], ["Rb", "1a", 0.6608, 0.25, 0.3218], ["Rb", "1a", 0.8855, 0.5433, 0.8954], ["Cu", "1a", 0.0173, 0.6335, 0.3788], ["Cu", "1a", 0.2644, 0.3937, 0.6048], ["Cu", "1a", 0.5053, 0.1536, 0.8369], ["O", "1a", 0.1303, 0.6473, 0.5581], ["O", "1a", 0.2128, 0.405, 0.4034], ["O", "1a", 0.3153, 0.3856, 0.8049], ["O", "1a", 0.3962, 0.1382, 0.6557], ["O", "1a", 0.6067, 0.2105, 0.9962], ["O", "1a", 0.6463, 0.9059, 0.8688], ["O", "1a", 0.8679, 0.8746, 0.3567], ["O", "1a", 0.9176, 0.5866, 0.2146]], "relaxed_in": "r²SCAN", "before_relaxation": {"source": "a guess, made by putting other elements into another crystal's structure, and relaxing or resizing it with learned potentials", "space_group": "P1", "cell": {"a": 6.35, "b": 6.954, "c": 8.745, "alpha": 70.66, "beta": 76.25, "gamma": 83.42}, "sites": [["Rb", "1a", 0, 0, 0], ["Rb", "1a", 0.0039, 0.0426, 0.5692], ["Rb", "1a", 0.3183, 0.4998, 0.0667], ["Rb", "1a", 0.522, 0.8251, 0.2209], ["Rb", "1a", 0.5311, 0.7581, 0.636], ["Rb", "1a", 0.6595, 0.2555, 0.3209], ["Rb", "1a", 0.8808, 0.5467, 0.8926], ["Cu", "1a", 0.0167, 0.6403, 0.3791], ["Cu", "1a", 0.2639, 0.3988, 0.6038], ["Cu", "1a", 0.5049, 0.1562, 0.8343], ["O", "1a", 0.1266, 0.6518, 0.5584], ["O", "1a", 0.2148, 0.413, 0.4026], ["O", "1a", 0.3131, 0.3873, 0.8036], ["O", "1a", 0.3989, 0.144, 0.6529], ["O", "1a", 0.6073, 0.2125, 0.9917], ["O", "1a", 0.646, 0.9076, 0.8668], ["O", "1a", 0.8688, 0.8833, 0.3549], ["O", "1a", 0.9128, 0.5912, 0.2192]]}}, "values": {"formation_energy_eV_per_atom": -1.16, "energy_above_hull_meV_per_atom": 8, "cohesive_energy_eV_per_atom": 3.36, "band_gap_eV": 1.4, "gap_is_direct": false, "least_direct_gap_eV": 1.41, "density_g_per_cm3": 4.34, "volume_Å3_per_atom": 19.51, "magnetic_order": "none", "dimensions_of_bonding": 3, "is_polar": true, "nearest_neighbours_Å": {"Cu–O": 1.81, "Rb–O": 2.67}, "neighbours": {"Rb1": "6 O at 2.75 to 3.36 Å, 1 Rb at 3.31 Å and 1 Cu at 3.31 Å [1 more O at 4.02 Å]", "Rb2, Rb5 and Rb7": "5 O at 2.75 to 3.01 Å [more O from 3.73 Å]", "Rb3": "5 O (4 at 2.67 to 2.75 and 1 at 3.32 Å) and 1 Cu at 3.29 Å", "Rb4": "6 O (4 at 2.81 to 2.88 and 2 at 3.32 to 3.39 Å), 3 Rb (1 at 3.31, 1 at 3.40 and 1 at 3.48 Å) and 2 Cu at 3.38 and 3.43 Å [1 more O at 4.03 Å]", "Rb6": "5 O at 2.75 to 3.03 Å [distorted RbO₅ square pyramid]", "Cu1, Cu2 and Cu3": "4 O at 1.81 to 1.90 Å [CuO₄ square, angles 79 to 98°]", "O1": "2 Cu at 1.83 and 1.89 Å (97° apart) and 4 Rb at 2.75 to 3.32 Å", "O2, O3 and O4": "2 Cu at 1.83 to 1.90 Å (97 to 98° apart) and 4 Rb (3 at 2.67 to 2.95 and 1 at 3.26 to 3.39 Å)", "O5, O7 and O8": "1 Cu at 1.81 to 1.82 Å and 5 Rb at 2.69 to 3.03 Å", "O6": "1 Cu at 1.82 Å and 6 Rb at 2.77 to 3.32 Å"}, "shortest_distances_of_other_pairs_Å": {"Cu–Cu": 2.8, "Rb–Cu": 3.25}, "lowest_mixture_of_other_formulas": [{"formula": "Rb3CuO3", "space_group": "P-1", "share_of_atoms": 0.583, "formation_energy_eV_per_atom": -1.164, "structure_is_by_analogy": true}, {"formula": "Rb4Cu3O6", "space_group": "C2/m", "share_of_atoms": 0.361, "formation_energy_eV_per_atom": -1.178, "structure_is_by_analogy": true}, {"formula": "Rb2O2", "space_group": "Immm", "share_of_atoms": 0.056, "formation_energy_eV_per_atom": -1.125, "structure_is_from": "the Materials Project"}], "energy_above_that_mixture_meV_per_atom": 8}, "notes_on_the_results": {"notes": ["Through their 4 O, Cu1 and Cu3 each share an edge with 1 Cu. Through its 4 O, Cu2 shares edges with 2 Cu. That count leaves out Rb.", "No moments survive from a start with parallel spins.", "The band gap is indirect, from the zone-boundary point k = (0.5, 0, 0) to Γ. The least direct gap lies at Γ. Here k is in the reciprocal axes of the conventional cell."]}, "run_times": {"relaxation_and_ground_state": ["The learned potential PET-MAD, first guess at the structure, which DFT may not use (18 atoms): 12 s on 4 vCPUs (Intel Xeon).", "r²SCAN single point, 2 runs (18 atoms): 13 s (120 k-points) and 25 s (36 k-points, spin-polarised) on 16 vCPUs.", "r²SCAN relaxation (18 atoms, 36 k-points, 4 steps): 20 s on 16 vCPUs (Intel Xeon).", "r²SCAN single point with band energies, 2 runs (18 atoms, 36 k-points): 8 s (bands at 37 k-points) and 16 s (bands at 117 k-points) on 16 vCPUs (AMD EPYC).", "Together these used 23 vCPU-minutes."]}}